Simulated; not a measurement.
{"formula": "CaMgMnF6", "space_group": "P-31c", "property": "band gap and magnetic moments under pressure", "method": {"name": "r²SCAN+U (U = 1.7 eV on Mn), from cells of slightly less and more volume with the shape and atoms relaxed, at 0 K", "program": "dft", "known_error": "In our tests of r²SCAN on nine mostly stiff crystals without moments, the gap's dE/d ln V was on average 1.0 eV from the measured one and its dE/dP 7 meV per GPa, though a soft crystal's error per GPa can be many times that, and those tests say nothing of a magnet's slopes."}, "notes": ["The remaining notes are on the crystal's structure and ground state.", "In our tests on five chlorides and bromides, the gap in r²SCAN with a U was up to 1.5 eV too narrow. We have tested no fluoride, whose gap may be several eV too narrow.", "r²SCAN+U can choose the wrong magnetic order, or give one to a crystal that really has none."], "caution": "The crystal's structure or ground state is in some doubt; see the notes after the results.", "structure": {"cell": {"a": 5.465, "c": 8.875}, "sites": [["Ca", "2c", "1/3", "2/3", 0.25], ["Mg", "2d", "2/3", "1/3", 0.25], ["Mn", "2b", 0, 0, 0], ["F", "12i", 0.0364, 0.3509, 0.6285]], "relaxed_in": "r²SCAN+U (U = 1.7 eV on Mn)", "starting_structure": "a calculated one from the Alexandria database"}, "values": {"gap_slope_with_pressure_meV_per_GPa": -15.5, "gap_slope_with_log_volume_eV": 1.22, "least_direct_gap_slope_with_log_volume_eV": 1.25, "log_moment_slope_with_log_volume": 0.0, "hydrostatic_bulk_modulus_GPa": 78.6}, "ground_state": {"method": "r²SCAN+U", "program": "dft", "energy_above_hull_meV_per_atom": 75, "band_gap_eV": 4.94, "magnetic_order": "antiferromagnetic", "kind_of_order_is_decided_in_this_method": false}, "notes_on_the_results": {"notes": ["With 2% less and more volume (steps of 0.02 in ln V), and the shape and atoms relaxed, in the same magnetic order, the pressure changes by +1.62 and −1.52 GPa, which is a bulk modulus of 78.6 GPa. Each 1% of volume changes a by 0.15% and c by 0.70%.", "The r²SCAN+U gap changes by −24 meV when squeezed and by +25 meV when stretched, so dE/d ln V is 1.22 eV and dE/dP is −15.5 meV per GPa.", "The least direct gap changes by −24 meV when squeezed and by +25 meV when stretched, so its dE/d ln V is 1.25 eV and its dE/dP is −15.9 meV per GPa.", "The integral of the spin density's size, which is 0.56 μB per atom, changes by −0.01% when squeezed and by +0.01% when stretched, so d ln m/d ln V is 0.00.", "The remaining notes are on the crystal's structure and ground state.", "The magnetic order is undecided, since the lowest states are too close to rank with confidence.", "The gap depends on the order: in r²SCAN+U and on the same k-points, another state, with a net moment of 5.0 μB per formula unit, has a gap that is 0.34 eV narrower."]}, "run_times": {"this_property": ["r²SCAN+U relaxation in a fixed cell, 5 runs (18 atoms, 245 k-points, spin-polarised): from 17 s (1 step) to 25 s (4 steps) on 16 vCPUs (AMD EPYC), summing to 1.7 min.", "r²SCAN+U single point with band energies, 3 runs (18 atoms, 245 k-points, bands at 39 k-points, spin-polarised): 17 to 18 s each on 16 vCPUs (AMD EPYC), summing to 52 s.", "Together these used 42 vCPU-minutes."]}}